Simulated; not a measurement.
{"material": "amorphous Al₀.₅Ca₀.₅O₀.₇₆N₀.₃₃ on GaN", "family": "amorphous insulators on GaN and silicon carbide", "design": {"channel": "GaN", "host": "Ca", "guest": "Al", "share": 0.5, "nitrogen": 0.3}, "what": "one periodic stack of amorphous Al₀.₅Ca₀.₅O₀.₇₆N₀.₃₃ and GaN(0001), with two interfaces", "formula": "Al31Ca31Ga120H18N143O52", "method": "Quenched from the melt with the learned potential PET-MAD, and partly relaxed in r²SCAN with the channel's inner planes held. The barriers use this stack's line-up, HSE06 edges for the channel, and dielectric-dependent PBE0 edges for the vibrating glass. The channel is two mirrored halves, whose backs are capped with hydrogen and face each other across a gap.", "check_against_measurements": {"summary": "Barriers for holes were compared with 18 photoemission values from three groups, mostly of simple oxides on GaN. A change of insulator within one group's values was 0.63 eV off, against 1.03 eV for predicting no change, but among the metal oxides alone it was hardly better than predicting no change. Barriers for electrons failed the same check (1.6 eV off, no better than no change), and oxynitrides, the interface's own dipole and the other properties are unchecked.", "properties": {"barrier for holes": {"bar": "missed, with an error in a change of 0.63 eV, where 0.5 was allowed and predicting no change gives 1.03", "least_change_taken_as_resolved": "0.65 eV"}}, "failed": {"barrier for electrons": "an error in a change of 1.63 eV, against a bar of 0.50 and 1.60 for predicting no change"}}, "known_limit": "Against 12 measured cases on GaN and SiC, ten of this method's conduction edges were within about 0.8 eV, as often high as low. MgO's was about 3 eV too low, and that of an oxide of Al and Ti 1.5 eV too high. So a change in the barrier for electrons between insulators was no better than predicting none.", "caveats": ["By our own rule, a cell is partly crystallised if its cations' strongest Bragg peak is over half a perfect crystal's. Glassy ones have 0.15 to 0.4 of it, and some lie between.", "The hybrid's gaps of these glasses can miss those of real films by about 2 eV either way. Silica's is 9.9 eV against a measured 8.9 (Afanas'ev and Stesmans, 2000), and MgO's barriers on GaN are 2.3 eV for holes and 0.1 for electrons, against a measured 1.2 and 2.8 (Supardan and colleagues, 2019)."], "against_photoemission": "This very pair wasn't compared. In the check's Al₂O₃ on GaN, the insulator's conduction edge over the channel's valence edge is 0.13 eV above the median of 3 series of measurements (whose values span 0.8 eV), and the barrier for holes is within 0.1 eV of the median of 2 series of measurements (whose values span 0.8 eV). In the check's Al₀.₆₄Ti₀.₃₆O₁.₆₈ on GaN, the insulator's conduction edge over the channel's valence edge is 1.55 eV above one group's measured value, and the barrier for holes is 0.66 eV above one group's measured value. Nitrogen moves the valence edge, and this design may miss by another amount.", "quench_ps": 13.8, "partly_crystallised": false, "strongest_bragg_peak_of_the_cations": 0.192, "barriers_ev": {"electrons": 1.815, "holes": -0.62}, "r2scan_gap_at_one_k_point_ev": 0.11, "largest_force_left_ev_angstrom": 0.129, "structure_from_learned_potential": {"lattice_angstrom": [[9.567, 5.524, 0.0], [-9.567, 5.524, 0.0], [0.0, 0.0, 49.77]], "sites_fractional": [["Ga", 0.0123, 0.5231, 0.5631], ["Ga", 0.1542, 0.8196, 0.5631], ["Ga", 0.0258, 0.0135, 0.5645], ["Ga", 0.1694, 0.3442, 0.5653], ["Ga", 0.3471, 0.6718, 0.5632], ["Ga", 0.3439, 0.182, 0.5636], ["Ga", 0.512, 0.5089, 0.5658], ["Ga", 0.6953, 0.8408, 0.5672], ["Ga", 0.492, 0.001, 0.5651], ["Ga", 0.6694, 0.3374, 0.562], ["Ga", 0.8512, 0.6704, 0.5608], ["Ga", 0.8192, 0.163, 0.5642], ["N", 0.1843, 0.6728, 0.5489], ["N", 0.3254, 0.999, 0.5522], ["N", 0.1788, 0.1837, 0.55], ["N", 0.3429, 0.5056, 0.551], ["N", 0.5175, 0.8435, 0.5544], ["N", 0.508, 0.3436, 0.55], ["N", 0.6805, 0.6721, 0.5519], ["N", 0.8507, 0.0104, 0.5525], ["N", 0.6566, 0.1659, 0.5501], ["N", 0.8377, 0.5003, 0.5494], ["N", 0.0043, 0.8414, 0.5488], ["N", 0.9954, 0.34, 0.5539], ["Ga", 0.1691, 0.6673, 0.5104], ["Ga", 0.3321, 0.0002, 0.512], ["Ga", 0.1681, 0.169, 0.5115], ["Ga", 0.3343, 0.4999, 0.5119], ["Ga", 0.503, 0.8351, 0.5127], ["Ga", 0.5004, 0.3349, 0.5113], ["Ga", 0.6673, 0.6671, 0.5119], ["Ga", 0.8359, 0.0009, 0.5125], ["Ga", 0.6653, 0.1664, 0.5111], ["Ga", 0.8334, 0.4994, 0.5103], ["Ga", 0.0007, 0.8352, 0.5103], ["Ga", 0.9997, 0.3339, 0.5127], ["N", 0.0, 0.5, 0.4987], ["N", 0.1667, 0.8333, 0.4987], ["N", 0.0, 0.0, 0.4987], ["N", 0.1667, 0.3333, 0.4987], ["N", 0.3333, 0.6667, 0.4987], ["N", 0.3333, 0.1667, 0.4987], ["N", 0.5, 0.5, 0.4987], ["N", 0.6667, 0.8333, 0.4987], ["N", 0.5, 0.0, 0.4987], ["N", 0.6667, 0.3333, 0.4987], ["N", 0.8333, 0.6667, 0.4987], ["N", 0.8333, 0.1667, 0.4987], ["Ga", 0.0, 0.5, 0.4594], ["Ga", 0.1667, 0.8333, 0.4594], ["Ga", 0.0, 0.0, 0.4594], ["Ga", 0.1667, 0.3333, 0.4594], ["Ga", 0.3333, 0.6667, 0.4594], ["Ga", 0.3333, 0.1667, 0.4594], ["Ga", 0.5, 0.5, 0.4594], ["Ga", 0.6667, 0.8333, 0.4594], ["Ga", 0.5, 0.0, 0.4594], ["Ga", 0.6667, 0.3333, 0.4594], ["Ga", 0.8333, 0.6667, 0.4594], ["Ga", 0.8333, 0.1667, 0.4594], ["N", 0.1667, 0.6667, 0.4465], ["N", 0.3333, 1.0, 0.4465], ["N", 0.1667, 0.1667, 0.4465], ["N", 0.3333, 0.5, 0.4465], ["N", 0.5, 0.8333, 0.4465], ["N", 0.5, 0.3333, 0.4465], ["N", 0.6667, 0.6667, 0.4465], ["N", 0.8333, 1.0, 0.4465], ["N", 0.6667, 0.1667, 0.4465], ["N", 0.8333, 0.5, 0.4465], ["N", 0.0, 0.8333, 0.4465], ["N", 1.0, 0.3333, 0.4465], ["Ga", 0.1667, 0.6667, 0.4072], ["Ga", 0.3333, 1.0, 0.4072], ["Ga", 0.1667, 0.1667, 0.4072], ["Ga", 0.3333, 0.5, 0.4072], ["Ga", 0.5, 0.8333, 0.4072], ["Ga", 0.5, 0.3333, 0.4072], ["Ga", 0.6667, 0.6667, 0.4072], ["Ga", 0.8333, 1.0, 0.4072], ["Ga", 0.6667, 0.1667, 0.4072], ["Ga", 0.8333, 0.5, 0.4072], ["Ga", 0.0, 0.8333, 0.4072], ["Ga", 1.0, 0.3333, 0.4072], ["N", 0.0, 0.5, 0.3943], ["N", 0.1667, 0.8333, 0.3943], ["N", 0.0, 0.0, 0.3943], ["N", 0.1667, 0.3333, 0.3943], ["N", 0.3333, 0.6667, 0.3943], ["N", 0.3333, 0.1667, 0.3943], ["N", 0.5, 0.5, 0.3943], ["N", 0.6667, 0.8333, 0.3943], ["N", 0.5, 0.0, 0.3943], ["N", 0.6667, 0.3333, 0.3943], ["N", 0.8333, 0.6667, 0.3943], ["N", 0.8333, 0.1667, 0.3943], ["Ga", 0.0, 0.5, 0.355], ["Ga", 0.1667, 0.8333, 0.355], ["Ga", 0.0, 0.0, 0.355], ["Ga", 0.1667, 0.3333, 0.355], ["Ga", 0.3333, 0.6667, 0.355], ["Ga", 0.3333, 0.1667, 0.355], ["Ga", 0.5, 0.5, 0.355], ["Ga", 0.6667, 0.8333, 0.355], ["Ga", 0.5, 0.0, 0.355], ["Ga", 0.6667, 0.3333, 0.355], ["Ga", 0.8333, 0.6667, 0.355], ["Ga", 0.8333, 0.1667, 0.355], ["N", 0.1667, 0.6667, 0.3422], ["N", 0.3333, 1.0, 0.3422], ["N", 0.1667, 0.1667, 0.3422], ["N", 0.3333, 0.5, 0.3422], ["N", 0.5, 0.8333, 0.3422], ["N", 0.5, 0.3333, 0.3422], ["N", 0.6667, 0.6667, 0.3422], ["N", 0.8333, 1.0, 0.3422], ["N", 0.6667, 0.1667, 0.3422], ["N", 0.8333, 0.5, 0.3422], ["N", 0.0, 0.8333, 0.3422], ["N", 1.0, 0.3333, 0.3422], ["H", 0.3333, 1.0, 0.3217], ["H", 0.1667, 0.1667, 0.3217], ["H", 0.3333, 0.5, 0.3217], ["H", 0.5, 0.8333, 0.3217], ["H", 0.6667, 0.6667, 0.3217], ["H", 0.6667, 0.1667, 0.3217], ["H", 0.8333, 0.5, 0.3217], ["H", 0.0, 0.8333, 0.3217], ["H", 1.0, 0.3333, 0.3217], ["Ga", 0.9951, 0.4981, 0.0036], ["Ga", 0.1659, 0.834, 0.0014], ["Ga", 0.9989, 0.9982, 0.0032], ["Ga", 0.1655, 0.3307, 0.0061], ["Ga", 0.3247, 0.6608, 0.9998], ["Ga", 0.3289, 0.1612, 0.9994], ["Ga", 0.4899, 0.5018, 0.9951], ["Ga", 0.6706, 0.8375, 0.9975], ["Ga", 0.4949, 0.9983, 0.9993], ["Ga", 0.6579, 0.3314, 0.0], ["Ga", 0.8291, 0.6637, 0.0029], ["Ga", 0.8315, 0.1662, 0.0014], ["N", 0.1623, 0.6662, 0.0133], ["N", 0.3319, 0.9977, 0.0137], ["N", 0.1657, 0.162, 0.0142], ["N", 0.3316, 0.502, 0.0143], ["N", 0.498, 0.8306, 0.0105], ["N", 0.4934, 0.3345, 0.0114], ["N", 0.6617, 0.667, 0.011], ["N", 0.8316, 0.001, 0.0134], ["N", 0.6633, 0.1654, 0.0116], ["N", 0.8258, 0.495, 0.014], ["N", 0.9979, 0.8305, 0.0142], ["N", 0.9938, 0.3307, 0.0148], ["Ga", 0.1673, 0.6672, 0.0527], ["Ga", 0.3336, 0.0002, 0.0525], ["Ga", 0.1676, 0.1654, 0.0533], ["Ga", 0.3354, 0.5019, 0.0527], ["Ga", 0.5001, 0.8329, 0.0511], ["Ga", 0.4987, 0.3344, 0.0512], ["Ga", 0.6643, 0.6663, 0.0512], ["Ga", 0.8323, 0.9996, 0.0526], ["Ga", 0.6659, 0.1666, 0.052], ["Ga", 0.8317, 0.4989, 0.0531], ["Ga", 0.0002, 0.8327, 0.0531], ["Ga", 0.9986, 0.3326, 0.0537], ["N", 0.0, 0.5, 0.065], ["N", 0.1667, 0.8333, 0.065], ["N", 0.0, 0.0, 0.065], ["N", 0.1667, 0.3333, 0.065], ["N", 0.3333, 0.6667, 0.065], ["N", 0.3333, 0.1667, 0.065], ["N", 0.5, 0.5, 0.065], ["N", 0.6667, 0.8333, 0.065], ["N", 0.5, 0.0, 0.065], ["N", 0.6667, 0.3333, 0.065], ["N", 0.8333, 0.6667, 0.065], ["N", 0.8333, 0.1667, 0.065], ["Ga", 0.0, 0.5, 0.1044], ["Ga", 0.1667, 0.8333, 0.1044], ["Ga", 0.0, 0.0, 0.1044], ["Ga", 0.1667, 0.3333, 0.1044], ["Ga", 0.3333, 0.6667, 0.1044], ["Ga", 0.3333, 0.1667, 0.1044], ["Ga", 0.5, 0.5, 0.1044], ["Ga", 0.6667, 0.8333, 0.1044], ["Ga", 0.5, 0.0, 0.1044], ["Ga", 0.6667, 0.3333, 0.1044], ["Ga", 0.8333, 0.6667, 0.1044], ["Ga", 0.8333, 0.1667, 0.1044], ["N", 0.1667, 0.6667, 0.1172], ["N", 0.3333, 1.0, 0.1172], ["N", 0.1667, 0.1667, 0.1172], ["N", 0.3333, 0.5, 0.1172], ["N", 0.5, 0.8333, 0.1172], ["N", 0.5, 0.3333, 0.1172], ["N", 0.6667, 0.6667, 0.1172], ["N", 0.8333, 1.0, 0.1172], ["N", 0.6667, 0.1667, 0.1172], ["N", 0.8333, 0.5, 0.1172], ["N", 0.0, 0.8333, 0.1172], ["N", 1.0, 0.3333, 0.1172], ["Ga", 0.1667, 0.6667, 0.1566], ["Ga", 0.3333, 1.0, 0.1566], ["Ga", 0.1667, 0.1667, 0.1566], ["Ga", 0.3333, 0.5, 0.1566], ["Ga", 0.5, 0.8333, 0.1566], ["Ga", 0.5, 0.3333, 0.1566], ["Ga", 0.6667, 0.6667, 0.1566], ["Ga", 0.8333, 1.0, 0.1566], ["Ga", 0.6667, 0.1667, 0.1566], ["Ga", 0.8333, 0.5, 0.1566], ["Ga", 0.0, 0.8333, 0.1566], ["Ga", 1.0, 0.3333, 0.1566], ["N", 0.0, 0.5, 0.1694], ["N", 0.1667, 0.8333, 0.1694], ["N", 0.0, 0.0, 0.1694], ["N", 0.1667, 0.3333, 0.1694], ["N", 0.3333, 0.6667, 0.1694], ["N", 0.3333, 0.1667, 0.1694], ["N", 0.5, 0.5, 0.1694], ["N", 0.6667, 0.8333, 0.1694], ["N", 0.5, 0.0, 0.1694], ["N", 0.6667, 0.3333, 0.1694], ["N", 0.8333, 0.6667, 0.1694], ["N", 0.8333, 0.1667, 0.1694], ["Ga", 0.0, 0.5, 0.2087], ["Ga", 0.1667, 0.8333, 0.2087], ["Ga", 0.0, 0.0, 0.2087], ["Ga", 0.1667, 0.3333, 0.2087], ["Ga", 0.3333, 0.6667, 0.2087], ["Ga", 0.3333, 0.1667, 0.2087], ["Ga", 0.5, 0.5, 0.2087], ["Ga", 0.6667, 0.8333, 0.2087], ["Ga", 0.5, 0.0, 0.2087], ["Ga", 0.6667, 0.3333, 0.2087], ["Ga", 0.8333, 0.6667, 0.2087], ["Ga", 0.8333, 0.1667, 0.2087], ["N", 0.1667, 0.6667, 0.2216], ["N", 0.3333, 1.0, 0.2216], ["N", 0.1667, 0.1667, 0.2216], ["N", 0.3333, 0.5, 0.2216], ["N", 0.5, 0.8333, 0.2216], ["N", 0.5, 0.3333, 0.2216], ["N", 0.6667, 0.6667, 0.2216], ["N", 0.8333, 1.0, 0.2216], ["N", 0.6667, 0.1667, 0.2216], ["N", 0.8333, 0.5, 0.2216], ["N", 0.0, 0.8333, 0.2216], ["N", 1.0, 0.3333, 0.2216], ["H", 0.3333, 1.0, 0.2421], ["H", 0.1667, 0.1667, 0.2421], ["H", 0.3333, 0.5, 0.2421], ["H", 0.5, 0.8333, 0.2421], ["H", 0.6667, 0.6667, 0.2421], ["H", 0.6667, 0.1667, 0.2421], ["H", 0.8333, 0.5, 0.2421], ["H", 0.0, 0.8333, 0.2421], ["H", 1.0, 0.3333, 0.2421], ["Al", 0.73, 0.4913, 0.6701], ["Ca", 0.553, 0.7364, 0.7961], ["Al", 0.5024, 0.0617, 0.7938], ["O", 0.5621, 0.2872, 0.7242], ["Al", 0.2147, 0.2103, 0.6123], ["N", 0.9474, 0.9632, 0.6574], ["O", 0.4919, 0.1988, 0.8118], ["O", 0.0901, 0.6325, 0.8168], ["Ca", 0.073, 0.5317, 0.7025], ["O", 0.975, 0.966, 0.9661], ["N", 0.4241, 0.1189, 0.9106], ["O", 0.5792, 0.3563, 0.6497], ["Ca", 0.1951, 0.3628, 0.7676], ["Al", 0.3537, 0.5085, 0.6132], ["Al", 0.4294, 0.86, 0.838], ["Al", 0.9363, 0.6056, 0.8313], ["Ca", 0.3514, 0.8178, 0.7465], ["Ca", 0.8788, 0.4969, 0.6196], ["O", 0.3538, 0.6632, 0.6015], ["O", 0.3671, 0.2223, 0.8533], ["Ca", 0.45, 0.3009, 0.7631], ["N", 0.3757, 0.2038, 0.6033], ["Al", 0.1701, 0.8865, 0.8559], ["N", 0.1306, 0.4145, 0.9241], ["Al", 0.8699, 0.0214, 0.9481], ["O", 0.288, 0.637, 0.9625], ["Ca", 0.4468, 0.3164, 0.9379], ["O", 0.7857, 0.4671, 0.8478], ["Al", 0.7302, 0.4459, 0.7196], ["O", 0.155, 0.998, 0.8808], ["O", 0.8661, 0.8072, 0.7594], ["N", 0.586, 0.8604, 0.8432], ["Ca", 0.1187, 0.6324, 0.9273], ["O", 0.6761, 0.3547, 0.5994], ["Al", 0.1121, 0.2517, 0.911], ["Al", 0.0261, 0.6479, 0.7485], ["Ca", 0.9122, 0.8696, 0.8294], ["O", 0.6693, 0.3494, 0.962], ["N", 0.1706, 0.9462, 0.8219], ["O", 0.98, 0.8109, 0.9191], ["O", 0.1471, 0.3336, 0.9699], ["O", 0.8535, 0.8465, 0.8747], ["O", 0.4809, 0.9995, 0.962], ["Al", 0.7258, 0.0173, 0.8238], ["O", 0.2228, 0.0792, 0.6918], ["O", 0.735, 0.839, 0.6047], ["N", 0.9871, 0.2568, 0.6909], ["O", 0.3044, 0.8428, 0.922], ["O", 0.7958, 0.9391, 0.8038], ["Al", 0.4175, 0.9586, 0.8972], ["O", 0.5096, 0.7869, 0.6555], ["N", 0.078, 0.7352, 0.7158], ["O", 0.3645, 0.5126, 0.6497], ["Ca", 0.6254, 0.6607, 0.6431], ["Al", 0.3606, 0.6457, 0.6694], ["Ca", 0.0933, 0.9791, 0.7725], ["O", 0.4513, 0.9816, 0.7115], ["N", 0.0274, 0.6783, 0.5921], ["O", 0.0841, 0.5182, 0.7514], ["O", 0.9686, 0.4698, 0.9657], ["Ca", 0.4368, 0.3112, 0.6894], ["N", 0.0977, 0.0244, 0.6003], ["O", 0.8636, 0.4993, 0.9188], ["O", 0.3382, 0.8939, 0.8647], ["N", 0.8272, 0.5276, 0.7526], ["Ca", 0.1383, 0.198, 0.7136], ["Ca", 0.6511, 0.1805, 0.6297], ["N", 0.8143, 0.4085, 0.6891], ["Ca", 0.5898, 0.9081, 0.6954], ["O", 0.1369, 0.7945, 0.7701], ["Ca", 0.6482, 0.1661, 0.9335], ["Ca", 0.5086, 0.5984, 0.7299], ["Ca", 0.8882, 0.0753, 0.6206], ["Ca", 0.2186, 0.7331, 0.6232], ["O", 0.8606, 0.1757, 0.9608], ["O", 0.4, 0.9565, 0.6041], ["Al", 0.2831, 0.4794, 0.9512], ["Ca", 0.121, 0.3698, 0.6502], ["Ca", 0.8849, 0.7848, 0.7104], ["O", 0.1926, 0.6185, 0.661], ["N", 0.2484, 0.2105, 0.7912], ["N", 0.7375, 0.0825, 0.6616], ["N", 0.8288, 0.9761, 0.7118], ["Al", 0.5618, 0.129, 0.7314], ["O", 0.6786, 0.1212, 0.8038], ["O", 0.8399, 0.6577, 0.8099], ["O", 0.5785, 0.9726, 0.9073], ["O", 0.0167, 0.7242, 0.8597], ["O", 0.7026, 0.8909, 0.9606], ["N", 0.7376, 0.1671, 0.7379], ["O", 0.378, 0.6673, 0.7041], ["Al", 0.2747, 0.0174, 0.6106], ["O", 0.2012, 0.9352, 0.6425], ["O", 0.2123, 0.2154, 0.6478], ["Al", 0.9947, 0.827, 0.9531], ["Ca", 0.5559, 0.8771, 0.6155], ["N", 0.9588, 0.0757, 0.9149], ["Al", 0.8278, 0.4952, 0.952], ["O", 0.0017, 0.1916, 0.7498], ["Al", 0.7739, 0.6349, 0.7739], ["O", 0.8652, 0.6597, 0.9659], ["O", 0.1588, 0.8485, 0.9633], ["Al", 0.3057, 0.1468, 0.8195], ["N", 0.516, 0.5127, 0.6042], ["Al", 0.3271, 0.99, 0.9449], ["Al", 0.1361, 0.0445, 0.6604], ["O", 0.322, 0.1305, 0.9632], ["Al", 0.0107, 0.3427, 0.9531], ["O", 0.537, 0.7898, 0.7549], ["Al", 0.8719, 0.0465, 0.6776], ["O", 0.458, 0.0761, 0.7613], ["Ca", 0.6832, 0.2369, 0.8437], ["N", 0.6647, 0.5526, 0.6989], ["N", 0.1844, 0.3523, 0.6035], ["O", 0.272, 0.2659, 0.9056], ["Al", 0.1924, 0.8026, 0.8031], ["O", 0.7282, 0.096, 0.5974], ["Ca", 0.869, 0.3406, 0.7671], ["Ca", 0.7364, 0.9645, 0.8799], ["N", 0.5813, 0.5453, 0.7817], ["Ca", 0.5902, 0.449, 0.8207], ["Ca", 0.2491, 0.8872, 0.6893], ["Ca", 0.9413, 0.8192, 0.6224], ["Al", 0.3165, 0.1611, 0.8858], ["Al", 0.5335, 0.3642, 0.615], ["N", 0.3835, 0.874, 0.8043], ["O", 0.905, 0.3366, 0.6391], ["Ca", 0.8398, 0.6279, 0.8867], ["Al", 0.8805, 0.1626, 0.7223], ["N", 0.4545, 0.505, 0.9584], ["O", 0.8094, 0.1356, 0.8508], ["Ca", 0.7698, 0.9524, 0.7577], ["Ca", 0.489, 0.811, 0.9419], ["Al", 0.9903, 0.9412, 0.8972], ["O", 0.3325, 0.3646, 0.7316], ["O", 0.8117, 0.6184, 0.6446], ["Al", 0.8438, 0.2731, 0.673]]}, "structure_after_r2scan": {"lattice_angstrom": [[9.567, 5.524, 0.0], [-9.567, 5.524, 0.0], [0.0, 0.0, 49.77]], "sites_fractional": [["Ga", 0.0087, 0.5204, 0.5635], ["Ga", 0.1526, 0.8172, 0.5634], ["Ga", 0.0249, 0.0088, 0.5644], ["Ga", 0.1673, 0.3388, 0.5654], ["Ga", 0.3453, 0.6687, 0.5637], ["Ga", 0.3436, 0.1767, 0.5635], ["Ga", 0.5096, 0.5061, 0.5663], ["Ga", 0.6916, 0.8392, 0.5669], ["Ga", 0.4949, 0.9975, 0.5664], ["Ga", 0.6697, 0.3364, 0.5622], ["Ga", 0.8498, 0.6666, 0.5614], ["Ga", 0.8155, 0.1592, 0.5638], ["N", 0.1825, 0.6699, 0.5493], ["N", 0.3274, 0.9957, 0.5522], ["N", 0.1783, 0.1799, 0.5499], ["N", 0.3402, 0.5022, 0.5512], ["N", 0.5153, 0.8393, 0.5539], ["N", 0.5073, 0.3417, 0.5502], ["N", 0.6786, 0.6692, 0.5521], ["N", 0.8497, 0.0087, 0.5522], ["N", 0.6552, 0.1646, 0.5499], ["N", 0.8361, 0.4978, 0.5489], ["N", 0.0027, 0.8371, 0.5487], ["N", 0.9937, 0.337, 0.554], ["Ga", 0.1692, 0.6672, 0.5108], ["Ga", 0.3325, 0.9995, 0.5125], ["Ga", 0.1682, 0.1687, 0.5116], ["Ga", 0.3342, 0.4997, 0.5122], ["Ga", 0.5027, 0.8349, 0.513], ["Ga", 0.5005, 0.3349, 0.5116], ["Ga", 0.6674, 0.6667, 0.5124], ["Ga", 0.836, 0.0008, 0.5126], ["Ga", 0.6645, 0.1661, 0.5113], ["Ga", 0.8332, 0.4993, 0.5104], ["Ga", 0.0004, 0.8346, 0.5104], ["Ga", 0.9993, 0.3338, 0.513], ["N", 0.0, 0.5, 0.4987], ["N", 0.1667, 0.8333, 0.4987], ["N", 0.0, 0.0, 0.4987], ["N", 0.1667, 0.3333, 0.4987], ["N", 0.3333, 0.6667, 0.4987], ["N", 0.3333, 0.1667, 0.4987], ["N", 0.5, 0.5, 0.4987], ["N", 0.6667, 0.8333, 0.4987], ["N", 0.5, 0.0, 0.4987], ["N", 0.6667, 0.3333, 0.4987], ["N", 0.8333, 0.6667, 0.4987], ["N", 0.8333, 0.1667, 0.4987], ["Ga", 0.0, 0.5, 0.4594], ["Ga", 0.1667, 0.8333, 0.4594], ["Ga", 0.0, 0.0, 0.4594], ["Ga", 0.1667, 0.3333, 0.4594], ["Ga", 0.3333, 0.6667, 0.4594], ["Ga", 0.3333, 0.1667, 0.4594], ["Ga", 0.5, 0.5, 0.4594], ["Ga", 0.6667, 0.8333, 0.4594], ["Ga", 0.5, 0.0, 0.4594], ["Ga", 0.6667, 0.3333, 0.4594], ["Ga", 0.8333, 0.6667, 0.4594], ["Ga", 0.8333, 0.1667, 0.4594], ["N", 0.1667, 0.6667, 0.4465], ["N", 0.3333, 1.0, 0.4465], ["N", 0.1667, 0.1667, 0.4465], ["N", 0.3333, 0.5, 0.4465], ["N", 0.5, 0.8333, 0.4465], ["N", 0.5, 0.3333, 0.4465], ["N", 0.6667, 0.6667, 0.4465], ["N", 0.8333, 1.0, 0.4465], ["N", 0.6667, 0.1667, 0.4465], ["N", 0.8333, 0.5, 0.4465], ["N", 0.0, 0.8333, 0.4465], ["N", 1.0, 0.3333, 0.4465], ["Ga", 0.1667, 0.6667, 0.4072], ["Ga", 0.3333, 1.0, 0.4072], ["Ga", 0.1667, 0.1667, 0.4072], ["Ga", 0.3333, 0.5, 0.4072], ["Ga", 0.5, 0.8333, 0.4072], ["Ga", 0.5, 0.3333, 0.4072], ["Ga", 0.6667, 0.6667, 0.4072], ["Ga", 0.8333, 1.0, 0.4072], ["Ga", 0.6667, 0.1667, 0.4072], ["Ga", 0.8333, 0.5, 0.4072], ["Ga", 0.0, 0.8333, 0.4072], ["Ga", 1.0, 0.3333, 0.4072], ["N", 0.0, 0.5, 0.3943], ["N", 0.1667, 0.8333, 0.3943], ["N", 0.0, 0.0, 0.3943], ["N", 0.1667, 0.3333, 0.3943], ["N", 0.3333, 0.6667, 0.3943], ["N", 0.3333, 0.1667, 0.3943], ["N", 0.5, 0.5, 0.3943], ["N", 0.6667, 0.8333, 0.3943], ["N", 0.5, 0.0, 0.3943], ["N", 0.6667, 0.3333, 0.3943], ["N", 0.8333, 0.6667, 0.3943], ["N", 0.8333, 0.1667, 0.3943], ["Ga", 0.0, 0.5, 0.355], ["Ga", 0.1667, 0.8333, 0.355], ["Ga", 0.0, 0.0, 0.355], ["Ga", 0.1667, 0.3333, 0.355], ["Ga", 0.3333, 0.6667, 0.355], ["Ga", 0.3333, 0.1667, 0.355], ["Ga", 0.5, 0.5, 0.355], ["Ga", 0.6667, 0.8333, 0.355], ["Ga", 0.5, 0.0, 0.355], ["Ga", 0.6667, 0.3333, 0.355], ["Ga", 0.8333, 0.6667, 0.355], ["Ga", 0.8333, 0.1667, 0.355], ["N", 0.1667, 0.6667, 0.3422], ["N", 0.3333, 1.0, 0.3422], ["N", 0.1667, 0.1667, 0.3422], ["N", 0.3333, 0.5, 0.3422], ["N", 0.5, 0.8333, 0.3422], ["N", 0.5, 0.3333, 0.3422], ["N", 0.6667, 0.6667, 0.3422], ["N", 0.8333, 1.0, 0.3422], ["N", 0.6667, 0.1667, 0.3422], ["N", 0.8333, 0.5, 0.3422], ["N", 0.0, 0.8333, 0.3422], ["N", 1.0, 0.3333, 0.3422], ["H", 0.3333, 1.0, 0.3217], ["H", 0.1667, 0.1667, 0.3217], ["H", 0.3333, 0.5, 0.3217], ["H", 0.5, 0.8333, 0.3217], ["H", 0.6667, 0.6667, 0.3217], ["H", 0.6667, 0.1667, 0.3217], ["H", 0.8333, 0.5, 0.3217], ["H", 0.0, 0.8333, 0.3217], ["H", 1.0, 0.3333, 0.3217], ["Ga", 0.9939, 0.4968, 0.0029], ["Ga", 0.1638, 0.8326, 0.0011], ["Ga", 0.9965, 0.9955, 0.0024], ["Ga", 0.1634, 0.3291, 0.0052], ["Ga", 0.3232, 0.6582, 0.9999], ["Ga", 0.3279, 0.1595, 0.9987], ["Ga", 0.4872, 0.4989, 0.9937], ["Ga", 0.6681, 0.8361, 0.9971], ["Ga", 0.492, 0.9953, 0.999], ["Ga", 0.6565, 0.3297, 0.9993], ["Ga", 0.8265, 0.6606, 0.0025], ["Ga", 0.8309, 0.1654, 0.0005], ["N", 0.1606, 0.6648, 0.0131], ["N", 0.3303, 0.9963, 0.0136], ["N", 0.1638, 0.1601, 0.0136], ["N", 0.3302, 0.4987, 0.0141], ["N", 0.4965, 0.8291, 0.0107], ["N", 0.4924, 0.3328, 0.011], ["N", 0.6595, 0.6651, 0.0105], ["N", 0.8303, 1.0, 0.0129], ["N", 0.6618, 0.1633, 0.0111], ["N", 0.8244, 0.4929, 0.0138], ["N", 0.9952, 0.8283, 0.014], ["N", 0.9926, 0.3295, 0.0146], ["Ga", 0.1668, 0.667, 0.0525], ["Ga", 0.3335, 0.0002, 0.0524], ["Ga", 0.1673, 0.1652, 0.0528], ["Ga", 0.3352, 0.5012, 0.0525], ["Ga", 0.4999, 0.8329, 0.0511], ["Ga", 0.4985, 0.3343, 0.0508], ["Ga", 0.6637, 0.666, 0.0509], ["Ga", 0.8322, 0.9996, 0.0523], ["Ga", 0.6657, 0.1665, 0.0516], ["Ga", 0.8315, 0.4986, 0.0528], ["Ga", 0.9998, 0.8325, 0.0529], ["Ga", 0.9985, 0.3326, 0.0533], ["N", 0.0, 0.5, 0.065], ["N", 0.1667, 0.8333, 0.065], ["N", 0.0, 0.0, 0.065], ["N", 0.1667, 0.3333, 0.065], ["N", 0.3333, 0.6667, 0.065], ["N", 0.3333, 0.1667, 0.065], ["N", 0.5, 0.5, 0.065], ["N", 0.6667, 0.8333, 0.065], ["N", 0.5, 0.0, 0.065], ["N", 0.6667, 0.3333, 0.065], ["N", 0.8333, 0.6667, 0.065], ["N", 0.8333, 0.1667, 0.065], ["Ga", 0.0, 0.5, 0.1044], ["Ga", 0.1667, 0.8333, 0.1044], ["Ga", 0.0, 0.0, 0.1044], ["Ga", 0.1667, 0.3333, 0.1044], ["Ga", 0.3333, 0.6667, 0.1044], ["Ga", 0.3333, 0.1667, 0.1044], ["Ga", 0.5, 0.5, 0.1044], ["Ga", 0.6667, 0.8333, 0.1044], ["Ga", 0.5, 0.0, 0.1044], ["Ga", 0.6667, 0.3333, 0.1044], ["Ga", 0.8333, 0.6667, 0.1044], ["Ga", 0.8333, 0.1667, 0.1044], ["N", 0.1667, 0.6667, 0.1172], ["N", 0.3333, 1.0, 0.1172], ["N", 0.1667, 0.1667, 0.1172], ["N", 0.3333, 0.5, 0.1172], ["N", 0.5, 0.8333, 0.1172], ["N", 0.5, 0.3333, 0.1172], ["N", 0.6667, 0.6667, 0.1172], ["N", 0.8333, 1.0, 0.1172], ["N", 0.6667, 0.1667, 0.1172], ["N", 0.8333, 0.5, 0.1172], ["N", 0.0, 0.8333, 0.1172], ["N", 1.0, 0.3333, 0.1172], ["Ga", 0.1667, 0.6667, 0.1566], ["Ga", 0.3333, 1.0, 0.1566], ["Ga", 0.1667, 0.1667, 0.1566], ["Ga", 0.3333, 0.5, 0.1566], ["Ga", 0.5, 0.8333, 0.1566], ["Ga", 0.5, 0.3333, 0.1566], ["Ga", 0.6667, 0.6667, 0.1566], ["Ga", 0.8333, 1.0, 0.1566], ["Ga", 0.6667, 0.1667, 0.1566], ["Ga", 0.8333, 0.5, 0.1566], ["Ga", 0.0, 0.8333, 0.1566], ["Ga", 1.0, 0.3333, 0.1566], ["N", 0.0, 0.5, 0.1694], ["N", 0.1667, 0.8333, 0.1694], ["N", 0.0, 0.0, 0.1694], ["N", 0.1667, 0.3333, 0.1694], ["N", 0.3333, 0.6667, 0.1694], ["N", 0.3333, 0.1667, 0.1694], ["N", 0.5, 0.5, 0.1694], ["N", 0.6667, 0.8333, 0.1694], ["N", 0.5, 0.0, 0.1694], ["N", 0.6667, 0.3333, 0.1694], ["N", 0.8333, 0.6667, 0.1694], ["N", 0.8333, 0.1667, 0.1694], ["Ga", 0.0, 0.5, 0.2087], ["Ga", 0.1667, 0.8333, 0.2087], ["Ga", 0.0, 0.0, 0.2087], ["Ga", 0.1667, 0.3333, 0.2087], ["Ga", 0.3333, 0.6667, 0.2087], ["Ga", 0.3333, 0.1667, 0.2087], ["Ga", 0.5, 0.5, 0.2087], ["Ga", 0.6667, 0.8333, 0.2087], ["Ga", 0.5, 0.0, 0.2087], ["Ga", 0.6667, 0.3333, 0.2087], ["Ga", 0.8333, 0.6667, 0.2087], ["Ga", 0.8333, 0.1667, 0.2087], ["N", 0.1667, 0.6667, 0.2216], ["N", 0.3333, 1.0, 0.2216], ["N", 0.1667, 0.1667, 0.2216], ["N", 0.3333, 0.5, 0.2216], ["N", 0.5, 0.8333, 0.2216], ["N", 0.5, 0.3333, 0.2216], ["N", 0.6667, 0.6667, 0.2216], ["N", 0.8333, 1.0, 0.2216], ["N", 0.6667, 0.1667, 0.2216], ["N", 0.8333, 0.5, 0.2216], ["N", 0.0, 0.8333, 0.2216], ["N", 1.0, 0.3333, 0.2216], ["H", 0.3333, 1.0, 0.2421], ["H", 0.1667, 0.1667, 0.2421], ["H", 0.3333, 0.5, 0.2421], ["H", 0.5, 0.8333, 0.2421], ["H", 0.6667, 0.6667, 0.2421], ["H", 0.6667, 0.1667, 0.2421], ["H", 0.8333, 0.5, 0.2421], ["H", 0.0, 0.8333, 0.2421], ["H", 1.0, 0.3333, 0.2421], ["Al", 0.716, 0.4674, 0.6708], ["Ca", 0.5284, 0.7028, 0.7964], ["Al", 0.4763, 0.0245, 0.7939], ["O", 0.5346, 0.2529, 0.7238], ["Al", 0.2138, 0.1998, 0.6123], ["N", 0.9444, 0.9636, 0.6538], ["O", 0.4645, 0.1559, 0.8133], ["O", 0.0702, 0.597, 0.8211], ["Ca", 0.0625, 0.5003, 0.7045], ["O", 0.9668, 0.958, 0.9654], ["N", 0.4111, 0.1046, 0.9097], ["O", 0.5681, 0.3413, 0.6492], ["Ca", 0.1614, 0.3211, 0.7689], ["Al", 0.346, 0.4994, 0.614], ["Al", 0.41, 0.8341, 0.8388], ["Al", 0.9165, 0.5774, 0.8341], ["Ca", 0.3214, 0.7783, 0.7466], ["Ca", 0.8847, 0.4894, 0.6231], ["O", 0.3489, 0.6551, 0.6019], ["O", 0.3416, 0.2008, 0.8521], ["Ca", 0.4239, 0.2678, 0.7637], ["N", 0.3767, 0.1964, 0.6024], ["Al", 0.1485, 0.8553, 0.8578], ["N", 0.1237, 0.4081, 0.9223], ["Al", 0.8627, 0.0149, 0.9475], ["O", 0.2903, 0.6316, 0.9634], ["Ca", 0.4405, 0.3068, 0.9363], ["O", 0.7586, 0.4437, 0.8495], ["Al", 0.7035, 0.4101, 0.7199], ["O", 0.1395, 0.9771, 0.881], ["O", 0.8399, 0.7675, 0.7606], ["N", 0.5688, 0.8403, 0.8438], ["Ca", 0.0905, 0.6171, 0.9086], ["O", 0.6802, 0.3562, 0.5996], ["Al", 0.1028, 0.2416, 0.9105], ["Al", 0.9961, 0.6029, 0.7503], ["Ca", 0.8925, 0.8501, 0.8281], ["O", 0.6663, 0.3439, 0.9613], ["N", 0.1453, 0.9054, 0.8232], ["O", 0.9628, 0.7957, 0.9189], ["O", 0.142, 0.3313, 0.969], ["O", 0.8409, 0.83, 0.8738], ["O", 0.471, 0.9887, 0.9617], ["Al", 0.7042, 0.9884, 0.8227], ["O", 0.203, 0.0524, 0.6916], ["O", 0.7365, 0.8413, 0.6034], ["N", 0.9678, 0.2264, 0.691], ["O", 0.2878, 0.8272, 0.9218], ["O", 0.7658, 0.9031, 0.8027], ["Al", 0.4039, 0.9434, 0.8973], ["O", 0.4964, 0.7622, 0.6593], ["N", 0.0532, 0.6993, 0.718], ["O", 0.3489, 0.4959, 0.6504], ["Ca", 0.6007, 0.6247, 0.6513], ["Al", 0.3379, 0.6244, 0.6707], ["Ca", 0.0724, 0.9299, 0.7734], ["O", 0.4157, 0.944, 0.7115], ["N", 0.0189, 0.6688, 0.5916], ["O", 0.0526, 0.4737, 0.7522], ["O", 0.9611, 0.4623, 0.9655], ["Ca", 0.4121, 0.2808, 0.6891], ["N", 0.1007, 0.0132, 0.5993], ["O", 0.851, 0.4885, 0.9173], ["O", 0.3176, 0.865, 0.8659], ["N", 0.7966, 0.4872, 0.7533], ["Ca", 0.1086, 0.1518, 0.716], ["Ca", 0.6394, 0.1709, 0.6294], ["N", 0.7954, 0.3799, 0.6888], ["Ca", 0.5784, 0.8976, 0.6974], ["O", 0.1108, 0.7461, 0.7722], ["Ca", 0.6377, 0.1534, 0.9334], ["Ca", 0.474, 0.5604, 0.7304], ["Ca", 0.8814, 0.0796, 0.6202], ["Ca", 0.2158, 0.7289, 0.6233], ["O", 0.8585, 0.1722, 0.9601], ["O", 0.3988, 0.948, 0.6039], ["Al", 0.2779, 0.4759, 0.9503], ["Ca", 0.1116, 0.3447, 0.6519], ["Ca", 0.8562, 0.7423, 0.7141], ["O", 0.175, 0.6035, 0.6601], ["N", 0.2189, 0.1652, 0.7908], ["N", 0.7192, 0.0562, 0.6599], ["N", 0.815, 0.9444, 0.7104], ["Al", 0.5278, 0.0919, 0.7312], ["O", 0.6572, 0.0901, 0.8017], ["O", 0.8384, 0.6409, 0.811], ["O", 0.5669, 0.9614, 0.9068], ["O", 0.0071, 0.6857, 0.866], ["O", 0.6944, 0.8866, 0.9601], ["N", 0.7011, 0.1186, 0.7342], ["O", 0.3316, 0.618, 0.7054], ["Al", 0.2738, 0.0093, 0.6107], ["O", 0.1982, 0.9243, 0.642], ["O", 0.2195, 0.2036, 0.6478], ["Al", 0.9878, 0.818, 0.9527], ["Ca", 0.5608, 0.8684, 0.6204], ["N", 0.9477, 0.0648, 0.9138], ["Al", 0.8266, 0.4899, 0.9512], ["O", 0.9651, 0.1595, 0.7504], ["Al", 0.7488, 0.5961, 0.7765], ["O", 0.8593, 0.6519, 0.9655], ["O", 0.1536, 0.8514, 0.9637], ["Al", 0.2763, 0.1057, 0.8196], ["N", 0.5099, 0.506, 0.6048], ["Al", 0.3159, 0.9784, 0.9449], ["Al", 0.1287, 0.0302, 0.6595], ["O", 0.3218, 0.1272, 0.9626], ["Al", 0.0073, 0.3426, 0.9519], ["O", 0.5124, 0.754, 0.7544], ["Al", 0.8561, 0.0202, 0.6766], ["O", 0.4296, 0.0419, 0.7616], ["Ca", 0.6758, 0.2167, 0.8409], ["N", 0.6394, 0.5212, 0.6986], ["N", 0.1786, 0.3395, 0.6035], ["O", 0.2609, 0.2531, 0.9043], ["Al", 0.169, 0.7609, 0.8051], ["O", 0.7125, 0.0847, 0.596], ["Ca", 0.8328, 0.2877, 0.7656], ["Ca", 0.7228, 0.95, 0.8792], ["N", 0.557, 0.5088, 0.785], ["Ca", 0.5353, 0.3961, 0.8239], ["Ca", 0.216, 0.8531, 0.6898], ["Ca", 0.9194, 0.8074, 0.6218], ["Al", 0.3002, 0.142, 0.8851], ["Al", 0.5321, 0.359, 0.6147], ["N", 0.3617, 0.8366, 0.8048], ["O", 0.8959, 0.3103, 0.6389], ["Ca", 0.8048, 0.6097, 0.8867], ["Al", 0.8552, 0.1272, 0.7214], ["N", 0.4485, 0.4944, 0.9568], ["O", 0.7976, 0.1129, 0.8482], ["Ca", 0.7468, 0.9158, 0.7572], ["Ca", 0.4769, 0.8012, 0.9416], ["Al", 0.9755, 0.9259, 0.8968], ["O", 0.303, 0.328, 0.7327], ["O", 0.8006, 0.6026, 0.6463], ["Al", 0.8279, 0.2458, 0.673]]}, "definitions": "The barrier for holes is the channel's valence edge less the insulator's, and that for electrons is the insulator's conduction edge less the channel's. By our own rule, the glass's valence edge passes over one filled level for every 20 anions, which in oxides usually puts it 0.2 to 0.7 eV under the highest, and with nitrogen can put it further. Its conduction edge passes over up to as many empty levels that are spread over fewer than ten atoms.", "run_times": ["r²SCAN and HSE06 on the channel's crystal (4 atoms): 11 s on 16 vCPUs (Intel Xeon).", "melt, quench and vibrations of the glass with PET-MAD, 6 runs (121 atoms): 930 to 2,177 s each on 4 vCPUs (AMD EPYC, Intel Xeon).", "r²SCAN relaxation of the glass in the DFT code, 6 runs (121 atoms): 100 to 358 s each on 16 vCPUs (AMD EPYC, Intel Xeon).", "levels of the glass in the DFT code, once with HSE06 and twice with dielectric-dependent PBE0, 6 runs (121 atoms): 218 to 533 s each on 16 vCPUs (AMD EPYC, Intel Xeon).", "melt and quench of the insulator on the channel with PET-MAD, 10 runs (305 atoms): 1,135 to 1,772 s each on 16 vCPUs (AMD EPYC, Intel Xeon).", "r²SCAN relaxation of the stack in the DFT code, 10 runs (395 atoms): 508 to 1,589 s each on 16 vCPUs (AMD EPYC, Intel Xeon)."]}